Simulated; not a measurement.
{"series": "MoOCl3* → MoOCl2* + Cl* on Mo₃Si(110)", "what_changes": "the layer that covers the face", "about": "These values are gathered from the members' own records, and the series may have further members that aren't given here. A pair of members is compared in the methods that have both. The methods disagree on it if two put it in opposite orders, each by more than any stated margin, and it's otherwise too close to tell if one is within that margin. Signs are counted likewise. A percentage is null where the mean size is within the margin. Agreement between methods doesn't show that they're right.", "quantities": [{"quantity": "the top above the free molecule, in eV", "methods_and_checks": ["Plane-wave PAW DFT. rev-vdW-DF2 made the structures and vibrations, from starts that learned potentials proposed, and r²SCAN+rVV10, optB88-vdW and RPBE are single points on those structures. optB88-vdW is close kin to rev-vdW-DF2, so their agreement shows little. RPBE has no dispersion, so it binds large fragments too weakly, to the slab and to each other. A star marks what is adsorbed. Energies are electronic, with no zero-point energy unless they say so. PET-MAD ran with D3 dispersion. A covered cell keeps its whole layer, and no barrier to getting through that is counted. Against 15 barriers of small molecules on Ru, Rh, Ir and NiAl, derived from measurements (three are those of functionals that match molecular beams, one of them RPBE), the mean absolute error was 0.41 eV (46% of the mean size) in rev-vdW-DF2, 0.50 (55%) in r²SCAN+rVV10, 0.35 (39%) in optB88-vdW and 0.16 (18%) in RPBE. On average rev-vdW-DF2 put the 7 from the gas 0.56 eV (77%) too low, the 5 splittings on the surface 0.29 eV (31%) too low and the 3 recombinations 0.28 eV (22%) too high. In rev-vdW-DF2, 29 differences between them of over 0.2 eV (0.87 on average) were 58% off, and 86% had the right sign. So rev-vdW-DF2 missed our pass mark (0.2 eV and 25%, with differences under 50% off and 85% right in sign). RPBE met it. Trends between faces are barely tested. No measured case had a halogen, a precursor or a large ligand, or was on Mo or a silicide. That check is of clean faces. Among spectators only two values were checked, water's binding among O on Ru and CO's barrier to burning among O on Rh (with 0.44 of a layer, against the measured 0.5), and the mean absolute error was 0.18 eV (20% of the mean size) in rev-vdW-DF2, 0.33 (37%) in r²SCAN+rVV10, 0.18 (21%) in optB88-vdW and 0.27 (30%) in RPBE. These are too few for a pass."], "members": [{"member": "none", "rev-vdW-DF2": -3.1, "r²SCAN+rVV10": -3.07, "optB88-vdW": -3.06, "RPBE": -1.38}, {"member": "Si*, 24 in the cell, or 17.7 a nm²", "note": "On the lowest proposed path DFT couldn't converge this step's saddle, so the barrier is only an estimate, which may be too high or too low. Its own record lists doubts. ", "rev-vdW-DF2": -2.76, "r²SCAN+rVV10": -2.86, "optB88-vdW": -2.8, "RPBE": -0.95}], "agreement": {"margin": 0.05, "all methods but RPBE": {"on_each_member's_sign": {"agree": 2, "disagree": 0}, "on_each_pair's_order": {"agree": 1, "disagree": 0}}, "all methods": {"on_each_member's_sign": {"agree": 2, "disagree": 0}, "on_each_pair's_order": {"agree": 1, "disagree": 0}}, "r²SCAN+rVV10 against rev-vdW-DF2": {"on_each_member's_sign": {"agree": 2, "disagree": 0}, "on_each_pair's_order": {"agree": 1, "disagree": 0}, "mean_difference": -0.035, "mean_absolute_difference_as_percent_of_the_mean_size": 2.2, "mean_absolute_difference_in_changes_between_members_as_percent_of_their_mean_size": 38.2}, "optB88-vdW against rev-vdW-DF2": {"on_each_member's_sign": {"agree": 2, "disagree": 0}, "on_each_pair's_order": {"agree": 1, "disagree": 0}, "mean_difference": 0.0, "mean_absolute_difference_as_percent_of_the_mean_size": 1.4, "mean_absolute_difference_in_changes_between_members_as_percent_of_their_mean_size": 23.5}, "RPBE against rev-vdW-DF2": {"on_each_member's_sign": {"agree": 2, "disagree": 0}, "on_each_pair's_order": {"agree": 1, "disagree": 0}, "mean_difference": 1.77, "mean_absolute_difference_as_percent_of_the_mean_size": 60.2, "mean_absolute_difference_in_changes_between_members_as_percent_of_their_mean_size": 26.5}}}]}